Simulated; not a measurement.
{"formula": "Li3MnV2S6", "space_group": "C2/m", "property": "band gap", "method": {"name": "HSE06, without phonons or spin–orbit coupling", "program": "dft", "known_error": "In our tests on 44 magnetic insulators of 3d metals, HSE06 missed the measured gap, mostly an edge of absorption, by 0.7 eV on average, and was usually too wide."}, "notes": ["The least direct gap is taken within one spin.", "HSE06's band edges were sought on its k-mesh, at points where the ground state's bands lie at or near their edges, and where its own levels pointed to a narrower gap. So a place that symmetry doesn't fix is usually taken from those bands, and is only rough.", "HSE06 can open a false gap in a magnetic chalcogenide, pnictide or intermetallic compound of V, Cr, Fe, Co or Ni that is really a metal, or make a real gap far too wide: in one of our tests three times the measured one.", "Coordinates of k are in the reciprocal axes of the conventional cell.", "The remaining notes are on the crystal's structure and ground state.", "r²SCAN can give a metal moments that are too large, or that the real one lacks, and can choose the wrong order."], "caution": "The crystal's structure or ground state is in some doubt; see the notes after the results.", "structure": {"cell": {"a": 6.238, "b": 10.383, "c": 6.337, "beta": 109.61}, "sites": [["Li", "2a", 0, 0, 0], ["Li", "4g", 0, 0.3291, 0], ["Mn", "2d", 0, 0.5, 0.5], ["V", "4h", 0, 0.153, 0.5], ["S", "4i", 0.2414, 0, 0.7442], ["S", "8j", 0.2368, 0.3342, 0.7192]], "relaxed_in": "r²SCAN", "starting_structure": "a calculated one from the Alexandria database"}, "values": {"band_gap_eV": 0.97, "gap_type": "indirect", "valence_top_at": "near k = (0.62, 0, −0.09)", "conduction_bottom_at": "near k = (0.29, 0, 0.21)", "least_direct_gap_eV": 1.12, "least_direct_gap_at": "near k = (0.29, 0.67, 0.21)"}, "ground_state": {"method": "r²SCAN", "program": "dft", "energy_above_hull_meV_per_atom": null, "band_gap_eV": 0.0, "magnetic_order": "ferromagnetic", "kind_of_order_is_decided_in_this_method": false}, "notes_on_the_results": {"notes": ["Both edges belong to the majority spin.", "HSE06 was started in more than one way, since it can stay in whichever state of an open shell it begins with.", "The run that is given began from a filling of the orbitals that a search in PBEsol+U had found, with a U on the d or f orbitals in its semilocal first stage alone.", "It ends 0.5 meV per atom below the state that HSE06 reaches from r²SCAN's moments alone, on the same structure.", "Another state of the electrons lies only 0.5 meV per atom above this one in HSE06, and has a gap of about 0.9 eV, so the result hangs on a very small difference in energy.", "The structure was relaxed as a metal's, since r²SCAN leaves it no gap.", "The remaining notes are on the crystal's structure and ground state.", "The magnetic order is undecided, since the lowest states are too close to rank with confidence.", "The ground state's bands, in r²SCAN, touch or overlap only slightly, and that functional can close a real gap."]}, "run_times": {"this_property": ["HSE06 single point with band energies, 2 runs (12 atoms, 84 k-points, bands at 9 k-points, spin-polarised): 64 s to 1.9 min each on 16 vCPUs (Intel Xeon).", "PBEsol+U single point, 6 runs (12 atoms, 18 k-points, spin-polarised): 10 to 14 s each on 4 vCPUs (Intel Xeon), summing to 76 s.", "PBEsol+U search for the lowest filling of the orbitals (12 atoms, 18 k-points, spin-polarised, light settings): 66 s on 4 vCPUs (Intel Xeon).", "HSE06 single point with band energies (12 atoms, 84 k-points, bands at 1 k-point, spin-polarised): 5.6 min on 16 vCPUs (Intel Xeon).", "Together these used 2.5 vCPU-hours."]}}